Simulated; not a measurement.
{"formula": "Cs2WCl6", "space_group": "Fm-3m", "property": "phonon spectrum", "method": {"name": "harmonic phonons by finite displacements in r²SCAN+U+rVV10", "program": "The DFT code for the forces and phonopy 4.13 for the interpolation, with our own scripts for the force constants and sums", "known_error": "In our tests of r²SCAN on magnetic insulators, mostly with a U, the highest optical frequency at Γ, without any longitudinal shift, was typically 1% from the measured one and at worst 35% (17 crystals), and the entropy, which lacks the spins' part, up to 22% too low (4)."}, "notes": ["The force constants are from frozen waves at 6 distinct wavevectors, on a superlattice that is at least 14 Å across.", "Its magnetic state has less symmetry than its space group, as has any distortion that comes with it, which can split modes, and where it makes two kinds of one named point, the softer is listed.", "The LO–TO splitting is from Born charges and ε∞ found by perturbation theory with PBEsol+U, on the crystal as relaxed in PBEsol+U, with a U of 6.2 eV on W, so the longitudinal modes and the highest frequency are less sure than the rest.", "The sums over the modes are given whether or not the crystal survives to each temperature, and leave out anharmonicity, thermal expansion and the spins' part.", "An instability between the calculated wavevectors could be missed, as could a weak one to a uniform strain.", "The Debye temperature is that of a Debye spectrum with the same mean frequency, and can lie far from the usual one, which rests on the sound waves.", "The dispersion's lines are in the reciprocal axes of the conventional cell, and run from Γ up to the wave that doubles the primitive cell. A point with * is interpolated, which is least sure for the lowest branches, and can make a real mode imaginary. At ζ = 0 the longitudinal modes have their shift for that direction. The moments make some equivalent directions unlike. Each line is only one of those, and its indices don't say which.", "The values leave out spin–orbit coupling.", "The remaining notes are on the crystal's structure and ground state.", "The magnetic orders were compared without spin–orbit coupling, which is strong on W, and can change which is lowest.", "r²SCAN+U+rVV10 can choose the wrong magnetic order, or give one to a crystal that really has none."], "caution": "Some of these results are doubtful; see the notes after them.", "values": {"has_imaginary_modes": false, "highest_frequency_cm-1": 335, "optical_frequencies_at_gamma_cm-1": [56, 56, 57, 68, 68, 69, 72, 72, 74, 121, 121, 141, 158, 166, 166, 166, 166, 171, 240, 240, 297, 298, 298, 335], "frequencies_at_zone_boundary_cm-1": {"L": [28, 28, 45, 45, 56, 63, 67, 68, 68, 81, 85, 85, 123, 123, 138, 162, 162, 165, 165, 168, 171, 243, 245, 288, 289, 322, 333], "X": [41, 41, 48, 49, 56, 58, 66, 68, 68, 75, 91, 92, 123, 124, 142, 159, 160, 164, 165, 169, 171, 221, 273, 297, 297, 302, 332]}, "dispersion_cm-1": {"(ζ, 0, 0)": {"ζ = 0": [0, 0, 0, 56, 56, 57, 68, 69, 72, 72, 74, 78, 121, 122, 141, 160, 166, 166, 166, 171, 173, 240, 240, 297, 298, 319, 335], "ζ = 1/2*": [26, 26, 38, 53, 55, 56, 67, 67, 73, 74, 83, 84, 122, 123, 141, 160, 162, 166, 166, 170, 171, 230, 256, 297, 297, 311, 334], "ζ = 1": [41, 41, 48, 49, 56, 58, 66, 68, 68, 75, 91, 92, 123, 124, 142, 159, 160, 164, 165, 169, 171, 221, 273, 297, 297, 302, 332]}, "(ζ, ζ, 0)": {"ζ = 0": [0, 0, 0, 56, 56, 57, 68, 69, 72, 72, 74, 78, 121, 121, 141, 163, 166, 166, 166, 171, 172, 240, 240, 297, 298, 318, 335], "ζ = 1/2*": [24, 37, 47, 50, 52, 59, 64, 68, 70, 82, 84, 85, 121, 125, 141, 160, 163, 165, 165, 168, 171, 243, 244, 289, 298, 316, 333], "ζ = 1": [41, 41, 48, 49, 56, 58, 66, 68, 68, 75, 91, 92, 123, 124, 142, 159, 160, 164, 165, 169, 171, 221, 273, 297, 297, 302, 332]}, "(ζ, ζ, ζ)": {"ζ = 0": [0, 0, 0, 56, 56, 57, 68, 68, 72, 72, 74, 79, 121, 121, 141, 166, 166, 166, 166, 170, 171, 240, 240, 298, 298, 318, 335], "ζ = 1/4*": [16, 17, 39, 52, 52, 57, 67, 67, 75, 78, 80, 80, 122, 122, 139, 163, 164, 166, 166, 168, 171, 241, 242, 293, 293, 320, 334], "ζ = 1/2": [28, 28, 45, 45, 56, 63, 67, 68, 68, 81, 85, 85, 123, 123, 138, 162, 162, 165, 165, 168, 171, 243, 245, 288, 289, 322, 333]}}, "density_of_states": {"bin_width_cm-1": 20, "percent_of_modes": [1, 6, 14, 15, 8, 1, 7, 6, 19, 0, 0, 3, 4, 1, 7, 3, 4]}, "mean_frequency_cm-1": 142, "mean_frequency_by_element_cm-1": {"Cs": 58, "W": 131, "Cl": 171}, "debye_temperature_of_the_mean_frequency_K": 272, "widest_gap_cm-1": 47, "branch_groups": [{"branches": 12, "range_cm-1": [0, 92], "kinetic_energy_percent": {"Cs": 49, "Cl": 36, "W": 14}}, {"branches": 2, "range_cm-1": [118, 127], "kinetic_energy_percent": {"Cl": 98}}, {"branches": 1, "range_cm-1": [138, 143], "kinetic_energy_percent": {"Cl": 99}}, {"branches": 6, "range_cm-1": [156, 174], "kinetic_energy_percent": {"Cl": 90}}, {"branches": 2, "range_cm-1": [221, 273], "kinetic_energy_percent": {"Cl": 99}}, {"branches": 3, "range_cm-1": [288, 323], "kinetic_energy_percent": {"Cl": 77, "W": 23}}, {"branches": 1, "range_cm-1": [332, 335], "kinetic_energy_percent": {"Cl": 100}}], "zero_point_energy_meV_per_atom": 26.4, "vibrational_free_energy_meV_per_atom": {"50 K": 25, "100 K": 18, "200 K": -8, "298 K": -45, "600 K": -201, "1000 K": -469}, "vibrational_entropy_J_per_K_mol_atoms": {"50 K": 7.6, "100 K": 17.5, "200 K": 31.5, "298 K": 40.7, "600 K": 57.7, "1000 K": 70.3}, "isochoric_heat_capacity_J_per_K_mol_atoms": {"50 K": 10.8, "100 K": 17.6, "200 K": 22.3, "298 K": 23.7, "600 K": 24.6, "1000 K": 24.8}, "isochoric_specific_heat_at_298_K_J_per_g_K": 0.322, "mean_on_site_force_constant_N_per_m": {"Cs": 29, "W": 305, "Cl": 76}, "rms_displacement_along_one_axis_at_298_K_Å": {"Cs": 0.159, "W": 0.132, "Cl": 0.158}, "rms_displacement_along_one_axis_at_0_K_Å": {"Cs": 0.05, "W": 0.038, "Cl": 0.063}}, "structure": {"cell": {"a": 10.206}, "sites": [["Cs", "8c", 0.25, 0.25, 0.25], ["W", "4a", 0, 0, 0], ["Cl", "24e", 0.2354, 0, 0]], "relaxed_in": "r²SCAN+U+rVV10 (U = 3 eV on W)", "starting_structure": "a measured one from the Crystallography Open Database"}, "measured": ["The measured highest Raman-active phonon that isn't an LO mode is 345 cm⁻¹, at room temperature, by Raman scattering, on a powder (Morgan et al., Chemistry of Materials, 2023).", "A measured frequency includes anharmonicity, which a harmonic one leaves out, and a mode that the measurement doesn't see can lie higher."], "ground_state": {"method": "r²SCAN+U+rVV10", "program": "dft", "energy_above_hull_meV_per_atom": 0, "magnetic_order": "antiferromagnetic"}, "notes_on_the_results": {"notes": ["The optical frequencies at Γ are without the shift of the longitudinal modes, which takes none above the highest.", "The zone's boundary is listed only where a wave doubles the cell. The softest mode there has 37% of its kinetic energy on Cs, 33% on W and 30% on Cl, and moves the atoms mostly across the wavevector.", "The forces are those of its calculated antiferromagnetic order at 0 K.", "Its d or f orbitals are ordered, and how its modes split depends on which of their states the search found.", "The remaining notes are on the crystal's structure and ground state.", "The spins lie 7.2 Å or more apart and hardly couple, so they would be paramagnetic at all but the lowest temperatures.", "The gap in r²SCAN+U+rVV10 may be too narrow, but a U on Mo or W can also open a gap in a crystal that is really a metal."]}, "run_times": {"this_property": ["r²SCAN+U+rVV10 single point, 76 runs (spin-polarised): from 22 s (18 atoms, 64 k-points) to 1.7 min (36 atoms, 32 k-points) on 16 vCPUs, summing to 80 min.", "PBEsol+U single point, 4 runs (18 atoms, spin-polarised): from 10 s (15 k-points, light settings) to 16 s (24 k-points) on 4 vCPUs (AMD EPYC), summing to 54 s.", "PBEsol+U search for the lowest filling of the orbitals, 2 runs (18 atoms, 4 k-points, spin-polarised, light settings): 7 to 51 s each on 4 vCPUs (AMD EPYC).", "PBEsol+U relaxation, 2 runs (18 atoms, spin-polarised): 16 s (24 k-points, 5 steps) and 17 s (72 k-points, 2 steps) on 16 vCPUs (AMD EPYC).", "PBEsol+U single point with band energies, 2 runs (18 atoms, 72 k-points, spin-polarised): 17 s (bands at 27 k-points) and 18 s (bands at 53 k-points) on 16 vCPUs (AMD EPYC).", "PBEsol+U DFPT permittivity and Born charges with their ground state (18 atoms, 30 k-points, further k-points of its own for the field's response, spin-polarised): 92 s on 16 vCPUs (AMD EPYC).", "phonopy, phonon spectrum and thermal properties from given force constants (9 atoms): 3 s on 4 vCPUs (Intel Xeon).", "phonopy, phonon density of states from given force constants (9 atoms): 2 s on 4 vCPUs (Intel Xeon).", "phonopy, phonon dispersion from given force constants (9 atoms): 2 s on 4 vCPUs (Intel Xeon).", "Together these used 22 vCPU-hours."]}}